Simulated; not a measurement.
{"formula": "Pd5Ge2", "space_group": "C2/c", "property": "plasma frequency and Fermi velocity", "method": {"name": "r²SCAN", "program": "The DFT code and BoltzTraP2 26.3.1", "known_error": "In our tests on 28 metals, its plasma frequencies missed the measured ones by 13% in the median and were mostly too high, most of all in the magnets Fe and FeSn, at 1.7 and 2.6 times the measured."}, "notes": ["BoltzTraP2 interpolated the bands from 2031 irreducible k-points. The sums over the Fermi surface are at 300 K, without spin–orbit coupling. The plasma frequency is Drude's, unscreened. All electrons are taken to have one mean free path λ, which isn't calculated. Correlations that make electrons heavier are left out."], "structure": {"cell": {"a": 12.81, "b": 6.162, "c": 5.475, "beta": 95.67}, "sites": [["Pd", "4e", 0, 0.0216, 0.25], ["Pd", "8f", 0.0928, 0.3603, 0.9795], ["Pd", "8f", 0.2232, 0.0497, 0.2749], ["Ge", "8f", 0.1115, 0.2505, 0.54]], "relaxed_in": "r²SCAN", "starting_structure": "a calculated one from the Alexandria database"}, "values": {"plasma_frequency_eV": 3.25, "rms_fermi_velocity_1e5_m_per_s": 4.53, "resistivity_times_mean_free_path_1e-16_ohm_m2": 23.0, "lowest_plasma_frequency_eV": 2.74, "highest_plasma_frequency_eV": 3.52, "resistivity_times_mean_free_path_along_best_axis_1e-16_ohm_m2": 19.7, "resistivity_times_mean_free_path_along_worst_axis_1e-16_ohm_m2": 30.2}, "ground_state": {"method": "r²SCAN", "program": "dft", "energy_above_hull_meV_per_atom": 49, "magnetic_order": "none"}, "notes_on_the_results": {"notes": ["The plasma frequency is 3.52 eV along b, 3.44 at 7° from a and 2.74 at 7° from the normal to the ab plane, with a root mean square of 3.25. On their own k-mesh, these sums have 0.30 states per eV and atom at the Fermi level.", "The resistivity times λ is 19.7 × 10⁻¹⁶ Ω m² along b, 21.4 at 6° from a and 30.2 at 6° from the normal to the ab plane, with a harmonic mean of 23.0.", "The remaining notes are on the crystal's structure and ground state.", "Another structure of this formula, one built by analogy with a form of Ni₅Ge₂, in space group P6_3cm, lies 16 meV per atom below the crystal."]}, "run_times": {"this_property": ["r²SCAN single point with band energies, 9 runs (14 atoms, 216 k-points): from 16 s (bands at 105 k-points) to 43 s (bands at 677 k-points) on 16 vCPUs, summing to 4.8 min.", "BoltzTraP2, band interpolation and Boltzmann transport, 4 runs (14 atoms, 7 bands): from 3 s (105 irreducible k-points) to 16 s (2,031 irreducible k-points) on 4 vCPUs, summing to 29 s.", "Together these used 78 vCPU-minutes."]}}